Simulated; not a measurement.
{"formula": "Mn5PdPt4", "space_group": "Pmmm", "property": "magnetic ground state among collinear orders", "method": {"name": "r²SCAN", "program": "dft", "known_error": "On metals of V to Ni other than oxides and halides in our tests, it told rightly whether a magnet has a net moment or is an antiferromagnet in 82 of 96, made strong magnets' net moments 14% too large on average, and gave moments to 13 of 22 that have no magnetic order. Its competing phases and elements may have used any of our builds. Put on one zero, their energies agreed within 0.13 meV per atom in nine of ten, but about one magnetic run in fifty ended in another state."}, "notes": ["The moments are spins alone, and a site's is that within a sphere whose radius is about 0.4 of its atom's shortest bond.", "A label such as Mn1 counts that element's sites, in the structure's order.", "The values with spin–orbit coupling rest on a further run, with no atom moved and the spins started along c. All the others leave it out.", "Plain r²SCAN's moments in the antiferromagnetic metals that we tested were about right where the measured ones are large, but 1 to 2 μB too high where those are about 2 μB or less. Plain r²SCAN also gives moments, small or large, to many metals that have no magnetic order.", "r²SCAN's large moments on Mn made several metals' volumes over 5% too large in our tests."], "caution": "Some of these results are doubtful; see the notes after them.", "structure": {"cell": {"a": 2.835, "b": 3.652, "c": 14.189}, "sites": [["Mn", "1a", 0, 0, 0], ["Mn", "2q", 0, 0, 0.2], ["Mn", "2q", 0, 0, 0.3994], ["Pd", "1h", 0.5, 0.5, 0.5], ["Pt", "2t", 0.5, 0.5, 0.0999], ["Pt", "2t", 0.5, 0.5, 0.3005]], "relaxed_in": "r²SCAN", "starting_structure": "a calculated one from the Alexandria database"}, "values": {"magnetic_order": "antiferromagnetic", "kind_of_order_is_decided_in_this_method": true, "net_moment_μB_per_formula_unit": 0.0, "site_moments_μB": {"Mn1": [4.04, -4.04], "Mn2": [4.04, -4.04], "Mn3": [4.07, -4.07]}, "with_spin_orbit": {"sizes_of_spin_moments_μB": {"Mn": 4.04}}, "without_it_on_the_same_k_points": {"sizes_of_spin_moments_μB": {"Mn": 4.05}}, "list_of_orders": [{"order": "the ground state's order (spins opposed in all of the Mn2–Mn3 pairs at 2.83 Å, all of the Mn1–Mn1 pairs at 2.83 Å and all of the Mn3–Mn3 pairs at 2.85 Å)", "energy_meV_per_magnetic_atom": -240}, {"order": "spins opposed in all of the Mn2–Mn3 pairs at 2.83 Å, all of the Mn1–Mn1 pairs at 2.83 Å and none of the Mn3–Mn3 pairs at 2.85 Å", "energy_meV_per_magnetic_atom": -195}, {"order": "spins opposed in none of the Mn2–Mn3 pairs at 2.83 Å, all of the Mn1–Mn1 pairs at 2.83 Å and all of the Mn3–Mn3 pairs at 2.85 Å", "energy_meV_per_magnetic_atom": -194}, {"order": "parallel spins", "energy_meV_per_magnetic_atom": 0}]}, "ground_state": {"method": "r²SCAN", "program": "dft", "energy_above_hull_meV_per_atom": 1}, "notes_on_the_results": {"notes": ["By their coarse meshes of k-points, the list's energies can be several meV off.", "The crystal's relaxation began in space group P4/mmm with 10 atoms in the primitive cell, and didn't keep that symmetry.", "Spins are opposed in all of the Mn2–Mn3 pairs at 2.83 Å and in all of the Mn1–Mn1 pairs at 2.83 Å.", "This is the lowest state found from 52 collinear starts. The list's distances and energies, per Mn, are from rougher runs with fewer k-points, on one structure close to the final one. With the two compared states relaxed and with the full k-points, this state lies 216 meV per Mn below parallel spins. The list leaves out further states, from −171 up.", "A start with parallel spins that is relaxed from this order's structure ends 185 meV per Mn above it. So the larger difference holds a change of structure, and isn't only a coupling of the spins."]}}